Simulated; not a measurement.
{"formula": "BaS", "space_group": "Fm-3m", "property": "an insulator's optical gap, which is its quasiparticle gap less the exciton's binding", "method": {"name": "G₀W₀ with the Bethe–Salpeter equation, starting from the crystal as relaxed in r²SCAN+rVV10", "program": "dft", "as_run": ["Optical gap by G₀W₀ and the Bethe–Salpeter equation, in the DFT code, from r²SCAN's states on its structure from r²SCAN+rVV10. Spin–orbit coupling, phonons and the ions' screening are left out."], "by_quantity": ["optical gap: G₀W₀ and the Bethe–Salpeter equation, for the lowest exciton, which may be dark or indirect; estimated for the indirect exciton, with the direct one at 3.72 eV"], "in_general": "The lowest singlet exciton's binding energy is taken off G₀W₀'s gap from r²SCAN, which copper can make 1 eV too low. Spin–orbit coupling, phonons and the ions' screening are left out. The result missed 45 measured optical gaps above 3 eV by 0.4 eV on average, against HSE06's 0.8. It was 0.3 eV too high in d⁰ and f⁰ oxides under 5 eV, probably partly because our basis is incomplete, and averaged 0.3 too low above 5 eV. The DFT code calculates the quasiparticle levels and solves the equation. Our own scripts extrapolate both in k-points and basis, subtract the binding from the gap, and use the Wannier–Mott formula for an exciton that is too wide.", "caveats": ["No parameter was fitted to measurement, but r²SCAN is G₀W₀'s usual start here because it came nearest to measured gaps in tests, which may have included this crystal."]}, "notes": ["Optical gap by G₀W₀ and the Bethe–Salpeter equation, in the DFT code, from r²SCAN's states on its structure from r²SCAN+rVV10. Spin–orbit coupling, phonons and the ions' screening are left out."], "values": {"optical_gap_by_G₀W₀_and_the_Bethe–Salpeter_equation_in_eV": "3.58 (estimated for the indirect exciton, with the direct one at 3.72 eV)", "energy_of_the_lowest_direct_exciton_by_G₀W₀_and_the_Bethe–Salpeter_equation_in_eV": 3.72, "excess_of_the_least_direct_gap_over_the_band_gap_by_G₀W₀_before_the_exciton_in_eV": 0.14, "binding_energy_of_the_exciton_that_the_optical_gap_counts_in_eV": 0.29, "band_gap_by_G₀W₀_before_the_exciton_in_eV": 3.87, "is_found_to_have_a_dark_or_weak_lowest_exciton_with_no_bright_line_within_0.4_eV_(counted_as_no_if_its_brightness_isn't_calculated)": false}, "structure": {"cell": {"a": 6.392}, "sites": [["Ba", "4a", 0, 0, 0], ["S", "4b", 0.5, 0.5, 0.5]], "relaxed_in": "r²SCAN+rVV10", "starting_structure": "a measured one from the Crystallography Open Database"}, "notes_on_the_results": {"notes": ["Band gap by G₀W₀: 3.87 eV, indirect, from Γ to X. The least direct gap is 4.01 eV, at X.", "On r²SCAN's bands, all moved by one shift, the equation binds the lowest singlet exciton by 0.30 eV below the least direct gap, with an electronic permittivity of 3.96 in the random-phase approximation, after numerical corrections to the 0.30 and 0.29 eV that meshes of 1728 and 2744 k-points give. G₀W₀'s own levels, by a run on a coarse mesh, hardly change that.", "The lowest singlet (3 states alike) is dark, with an oscillator strength under 0.0001 per nm³. It sets the optical gap all the same, since it can still absorb a little, by itself or with a phonon. The first bright line lies about 21 meV above it.", "Optical gap: 3.58 eV, with a numerical error of about 0.07 eV. That is an estimate of the indirect exciton's energy. Only the direct exciton is calculated, which lies at 3.72 eV, and the indirect one is taken to be bound as strongly. Light makes an indirect exciton only with a phonon, so absorption begins weakly."], "on_the_method": {"caveats": ["Optical gap: 3.58 eV, with a numerical error of about 0.07 eV. That is an estimate of the indirect exciton's energy."], "uncertainty_of_the_calculation": {"optical gap": "0.07 eV"}}}, "run_times": {"this_calculation": ["G₀W₀@r²SCAN quasiparticle energies with their ground state, 5 runs (2 atoms): from 2 s (2×2×2 k-mesh, 156 bands, 100 eV screening cutoff) to 94 s (2×2×2 k-mesh, 1,194 bands, 400 eV screening cutoff) on 4 vCPUs (Intel Xeon), summing to 2.2 min.", "G₀W₀@r²SCAN quasiparticle energies with their ground state (2 atoms, 2×2×2 k-mesh, 2,187 bands, 600 eV screening cutoff): 3.2 min on 16 vCPUs (Intel Xeon).", "r²SCAN+rVV10 single point with band energies (2 atoms, 5×5×5 k-mesh, bands at 7 k-points): 2 s on 4 vCPUs (AMD EPYC).", "r²SCAN single point, 2 runs (2 atoms): 1 s (5×5×5 k-mesh) and 1 s (8×8×8 k-mesh) on 4 vCPUs (Intel Xeon).", "r²SCAN single point with band energies, 6 runs (2 atoms): from 1 s (5×5×5 k-mesh, bands at 6 k-points) to 3 s (5×5×5 k-mesh, bands at 47 k-points) on 4 vCPUs (Intel Xeon), summing to 11 s.", "r²SCAN DFPT permittivity and Born charges with their ground state (2 atoms, 7×7×7 k-mesh, 8×8×8 k-mesh for the field's response in a reduced basis, 12×12×12 k-mesh for the sum of the electric susceptibility): 19 s on 4 vCPUs (Intel Xeon).", "BSE@r²SCAN singlet and triplet excitons with their ground state and RPA screening, 5 runs (2 atoms): from 2 s (4×4×4 k-mesh, 3 valence and 1 conduction band, 52 empty bands in the screening, 50 eV screening cutoff) to 4.1 min (14×14×14 k-mesh, 3 valence and 1 conduction band, 52 empty bands in the screening, 50 eV screening cutoff) on 16 vCPUs, summing to 6.8 min.", "BSE@G₀W₀@r²SCAN singlet exciton with its quasiparticle energies and ground state (2 atoms, 4×4×4 k-mesh, 3 valence and 1 conduction band, 148 empty bands in the screening, 100 eV screening cutoff): 4 s on 16 vCPUs (Intel Xeon).", "Together these used 2.9 vCPU-hours."]}}